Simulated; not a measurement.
{"formula": "C16H8Br2F4N2", "space_group": "P-1", "property": "electric field gradients and quadrupole couplings", "method": {"name": "r²SCAN+rVV10", "program": "dft", "known_error": "In our tests on 74 crystals, 83 quadrupole couplings of various elements lay typically 10% from the measured ones, and within 25% four times in five, though small ones can be far off."}, "notes": ["The gradients are for atoms at rest. Vzz is the tensor's principal value of largest size. A coupling is the size of eQVzz/h, for the isotope's tabulated quadrupole moment Q (Stone, IAEA, INDC(NDS)-0833, 2021). A site's number counts its element's sites in the structure's order.", "Our tests had no ²H, and no ¹⁴N in a molecule. Where water or a CH₃, NH₃ or NH₄ group turns, a measured coupling is an average, and can be far smaller.", "The remaining notes are on the crystal's structure and ground state.", "In a crystal of molecules, the gap in r²SCAN+rVV10 was typically 35 to 45% narrower than by G₀W₀ in our tests."], "structure": {"cell": {"a": 6.712, "b": 7.54, "c": 8.591, "alpha": 108.36, "beta": 96.68, "gamma": 108.71}, "sites": [["C", "2i", 0.004, 0.095, 0.3865], ["C", "2i", 0.1074, 0.1117, 0.6676], ["C", "2i", 0.1126, 0.2093, 0.5547], ["C", "2i", 0.2548, 0.6718, 0.1502], ["C", "2i", 0.2634, 0.8059, 0.0691], ["C", "2i", 0.3468, 0.7477, 0.3222], ["C", "2i", 0.3691, 0.0113, 0.1643], ["C", "2i", 0.4497, 0.9564, 0.408], ["H", "2i", 0.1781, 0.5102, 0.0806], ["H", "2i", 0.1928, 0.7541, 0.9354], ["H", "2i", 0.3417, 0.6486, 0.3902], ["H", "2i", 0.3796, 0.1207, 0.1049], ["N", "2i", 0.4625, 0.0863, 0.3289], ["Br", "2i", 0.2681, 0.4869, 0.6224], ["F", "2i", 0.0078, 0.1821, 0.2732], ["F", "2i", 0.2107, 0.2148, 0.8301]], "relaxed_in": "r²SCAN+rVV10", "starting_structure": "a measured one from the Crystallography Open Database"}, "values": {"sites": {"C1": {"Vzz_1e21_V_per_m2": 4.04, "asymmetry": 0.49}, "C2": {"Vzz_1e21_V_per_m2": 4.02, "asymmetry": 0.49}, "C3": {"Vzz_1e21_V_per_m2": 2.17, "asymmetry": 0.74}, "C4": {"Vzz_1e21_V_per_m2": 3.73, "asymmetry": 0.1}, "C5": {"Vzz_1e21_V_per_m2": 3.08, "asymmetry": 0.08}, "C6": {"Vzz_1e21_V_per_m2": 3.27, "asymmetry": 0.15}, "C7": {"Vzz_1e21_V_per_m2": 3.02, "asymmetry": 0.58}, "C8": {"Vzz_1e21_V_per_m2": 2.58, "asymmetry": 0.55}, "H1": {"Vzz_1e21_V_per_m2": 2.85, "asymmetry": 0.04, "isotope": "2H", "quadrupole_coupling_size_MHz": 0.197, "highest_NQR_line_MHz": 0.15}, "H2": {"Vzz_1e21_V_per_m2": 2.88, "asymmetry": 0.05, "isotope": "2H", "quadrupole_coupling_size_MHz": 0.199, "highest_NQR_line_MHz": 0.152}, "H3": {"Vzz_1e21_V_per_m2": 2.87, "asymmetry": 0.04, "isotope": "2H", "quadrupole_coupling_size_MHz": 0.199, "highest_NQR_line_MHz": 0.151}, "H4": {"Vzz_1e21_V_per_m2": 2.78, "asymmetry": 0.08, "isotope": "2H", "quadrupole_coupling_size_MHz": 0.192, "highest_NQR_line_MHz": 0.148}, "N": {"Vzz_1e21_V_per_m2": -9.51, "asymmetry": 0.27, "isotope": "14N", "quadrupole_coupling_size_MHz": 4.7, "highest_NQR_line_MHz": 3.84}, "Br": {"Vzz_1e21_V_per_m2": 85.2, "asymmetry": 0.11, "Vzz_axis": "towards a neighbouring C", "isotope": "79Br", "quadrupole_coupling_size_MHz": 636, "highest_NQR_line_MHz": 318}, "F1": {"Vzz_1e21_V_per_m2": 28.7, "asymmetry": 0.14}, "F2": {"Vzz_1e21_V_per_m2": 28.7, "asymmetry": 0.14}}}, "ground_state": {"method": "r²SCAN+rVV10", "program": "dft", "energy_above_hull_meV_per_atom": 350, "magnetic_order": "none"}, "notes_on_the_results": {"notes": ["By Löwdin's projections, Br's p orbital along the axis of Vzz holds 1.12 electrons, and the two across it 1.93 each on average. These counts move charge from anions to cations, so they compare only between sites with like neighbours, and to about 0.03 electron. In our tests such counts followed large changes of a gradient, but not always those of about 10%."]}, "run_times": {"this_property": ["r²SCAN+rVV10 single point with electric field gradients (32 atoms, 120 k-points): 16 s on 16 vCPUs (AMD EPYC).", "r²SCAN+rVV10 single point (32 atoms, 120 k-points): 23 s on 16 vCPUs (AMD EPYC).", "Together these used 10 vCPU-minutes."]}}